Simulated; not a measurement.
{"formula": "Sc3MoO7", "space_group": "C222_1", "property": "orbital make-up of the electronic states", "method": {"name": "r²SCAN+U (U = 2.7 eV on Mo), with Löwdin's projections of the states", "program": "our DFT code", "known_error": "In our tests on eleven compounds of Cr to Ni, VASP's U, which acts on other orbitals than our DFT code's, gave the d states 1 to 9 points more of the valence edge, in one made the lowest empty state another band's, and moved the d states' centre up by up to 0.4 eV and the anion's p down by up to 0.6 in the five where those were compared, while another choice of orbitals often changes a share by 10 to 60% of itself."}, "notes": ["Our DFT code projects the states on free atoms' orbitals, made orthogonal by Löwdin's method, and our own script averages over energy, so counts and shares are approximate.", "A shell's centre is the mean energy of the middle 80% of its filled states, over all its element's atoms, and its marks are the means around their 10% and 90% points. Its count includes its share of the bonds, so a formally empty shell has one too.", "What a shell has below the lowest energy that is counted, as in the 2s bands of N, O and F, is left out, so its count can be short.", "Energies are from the valence-band top, and states are counted down to −12 eV. A shell may have gaps between its marks, so its centre is a mean and needn't be a level. Weight in a distant band can pull a mark far out, and the centre too.", "The U lowers the filled states of the shell that it acts on and raises the empty ones, so these figures depend on its size.", "The shares of the highest filled and the lowest empty state are means over any states that are degenerate with them. Those within 0.3 eV can differ, since a flatter band nearby can outweigh that state.", "The rest of the states lies in shells that aren't named, such as most elements' outer s, or in no orbital, as between the atoms. Most metals' empty p shells aren't projected on, so their neighbours' counts and shares take in part of that weight.", "The d shell of Sc is wide enough to take in part of the neighbours' states, so its weight in the filled states can be too high.", "The remaining notes are on the crystal's structure and ground state.", "The gap in r²SCAN+U may be too narrow, but a U on Mo or W can also open a gap in a crystal that is really a metal.", "r²SCAN+U can choose the wrong magnetic order, or give one to a crystal that really has none.", "A U can give moments to a compound with one d electron that really has none, as it does the metal SrVO₃, and VO₂, whose ions really pair."], "caution": "The crystal's structure or ground state is in some doubt; see the notes after the results.", "values": {"filled_shells": {"Sc 3d": {"electrons_per_atom": 1.1, "centre_eV": -3.62, "lower_mark_eV": -5.7, "upper_mark_eV": -1.9}, "Mo 4d": {"electrons_per_atom": 3.4, "centre_eV": -4.98, "lower_mark_eV": -7.0, "upper_mark_eV": -0.6}, "O 2p": {"electrons_per_atom": 4.9, "centre_eV": -3.43, "lower_mark_eV": -5.9, "upper_mark_eV": -1.7}}, "shares_within_0.3_eV_of_the_valence_band_top_percent": {"Mo 4d": 48, "O 2p": 43, "Sc 3d": 4, "the rest": 5}, "shares_within_0.3_eV_of_the_conduction_band_bottom_percent": {"Mo 4d": 71, "O 2p": 20, "Sc 3d": 7, "the rest": 2}, "shares_of_the_highest_filled_state_percent": {"O 2p": 51, "Mo 4d": 45, "Sc 3d": 1, "the rest": 3}, "shares_of_the_lowest_empty_state_percent": {"Mo 4d": 76, "O 2p": 14, "Sc 3d": 10, "the rest": 1}, "other_spins_edge_below_the_valence_band_top_eV": 1.06, "other_spins_edge_above_the_conduction_band_bottom_eV": 0.5, "top_and_bottom_have_opposite_spins": false}, "structure": {"cell": {"a": 7.177, "b": 9.969, "c": 7.013}, "sites": [["Sc", "4a", 0.0437, 0, 0], ["Sc", "8c", 0.2298, 0.2653, 0.7571], ["Mo", "4a", 0.5055, 0, 0], ["O", "4b", 0, 0.1299, 0.25], ["O", "4b", 0, 0.5872, 0.25], ["O", "4b", 0, 0.8596, 0.25], ["O", "8c", 0.188, 0.3685, 0.0436], ["O", "8c", 0.2114, 0.3763, 0.4702]], "relaxed_in": "r²SCAN+U (U = 2.7 eV on Mo)", "starting_structure": "a calculated one from the Alexandria database"}, "ground_state": {"method": "r²SCAN+U", "program": "our DFT code", "energy_above_hull_meV_per_atom": 78, "magnetic_order": "ferromagnetic", "kind_of_order_is_decided_in_this_method": false}, "notes_on_the_results": {"notes": ["The remaining notes are on the crystal's structure and ground state.", "The magnetic order is undecided, since the lowest states are too close to rank with confidence.", "The gap depends on the order: in r²SCAN+U and on the same k-points, another state, with opposed spins and no net moment, has a gap that is 0.27 eV wider.", "The electrons with a U may settle in several states, and this is the lowest that a search found in this cell."]}, "run_times": {"this_property": ["Our DFT code, r²SCAN+U single point with density of states (22 atoms, 100 k-points, 800-point k-mesh for the density of states, spin-polarised): 1.7 min on 16 vCPUs (AMD EPYC)."]}}